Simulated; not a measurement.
{"formula": "CPONCl2", "space_group": "P2_1/c", "property": "refractive index and optical absorption", "method": {"name": "r²SCAN+rVV10 by independent particles, moved to HSE06's gap, without excitons, local fields, phonons or spin–orbit coupling", "program": "dft", "known_error": "In our tests on three crystals of molecules or rare-gas atoms the refractive index was 6 to 9% too high, partly because their relaxed cells are denser than the measured ones."}, "notes": ["Local fields, which are strong in a molecule or a molecular ion, would lower the index most along its bonds, and can halve the birefringence, though they hardly changed a carbonate's.", "The onsets rest on HSE06's gap, which is too narrow in such crystals, and leave out excitons, which lower a real edge and so take back much of that error, or reverse it. In our two tests, that gap lay 0.3 and 0.4 eV above the measured edge of absorption.", "Coordinates of k are in the reciprocal axes of the conventional cell.", "The remaining notes are on the crystal's structure and ground state.", "In a crystal of molecules, the gap in r²SCAN+rVV10 was typically 35 to 45% narrower than by G₀W₀ in our tests."], "values": {"refractive_index_at_long_wavelengths": 1.8, "electronic_permittivity": 3.24, "refractive_index_at_589_nm": 1.84, "refractive_index_at_589_nm_by_polarisation": {"at 20° from c": 1.68, "along b": 1.85, "at 34° from a": 1.98}, "birefringence_at_long_wavelengths": 0.278, "birefringence_at_589_nm": 0.301, "abbe_number": 28, "onset_of_direct_absorption_at_1_per_μm_eV": 4.88, "onset_above_band_gap_eV": 0.03, "onset_of_direct_absorption_at_10_per_μm_eV": 5.19, "direct_absorption_at_589_nm_per_μm": 0, "efficiency_of_an_ideal_solar_cell_0.5_μm_thick_by_direct_absorption_percent": 0.0}, "structure": {"cell": {"a": 10.678, "b": 6.124, "c": 7.569, "beta": 103.55}, "sites": [["C", "4e", 0.0854, 0.1333, 0.377], ["P", "4e", 0.2871, 0.0892, 0.9406], ["O", "4e", 0.004, 0.5362, 0.2023], ["N", "4e", 0.1767, 0.2259, 0.4715], ["Cl", "4e", 0.2496, 0.6529, 0.6144], ["Cl", "4e", 0.4471, 0.234, 0.106]], "relaxed_in": "r²SCAN+rVV10", "starting_structure": "a calculated one from the Materials Cloud three-dimensional crystals database, as copied in the data set Massive Atomic Diversity"}, "ground_state": {"method": "r²SCAN+rVV10", "program": "dft", "energy_above_hull_meV_per_atom": 266, "magnetic_order": "none"}, "notes_on_the_results": {"notes": ["Every transition is moved up by 0.85 eV, which makes the least direct gap 4.87 eV, as in HSE06. That is also its band gap, to within 0.02 eV.", "The transition across r²SCAN+rVV10's least direct gap, at a point near k = (0.22, 0, 0.08), is weak: its Kane energy 2|p|²/m is 0.38 eV, as a mean over polarisations. The first transition at that point whose mean Kane energy is 1 eV or more lies 1.29 eV higher.", "Some polarisation reaches 1 per μm at 4.87 eV, and at 5.26 eV all of them do, a spread of 0.39 eV. The first polarisation lies along b and the last at 35° from a, 90° apart.", "Up to 12 eV, the mean ε₂, smoothed by 0.1 eV, has 5 peaks, of which the lowest in energy and the most prominent are 3.9 at 5.8 eV, 3.0 at 7.0 eV, 4.1 at 8.0 eV and 3.8 at 10.1 eV."]}, "run_times": {"this_property": ["HSE06 single point with band energies (24 atoms, 12 k-points, bands at 8 k-points): 41 s on 16 vCPUs (Intel Xeon Platinum 8375C).", "r²SCAN+rVV10 single point with independent-particle optics (24 atoms, 36 k-points, 18-point k-mesh for the optics, 161 bands, k·p interpolation between the k-points): 38 s on 16 vCPUs (Intel Xeon).", "r²SCAN+rVV10 single point with independent-particle optics (24 atoms, 36 k-points, 1 k-point for the optics, 49 empty bands): 17 s on 16 vCPUs (Intel Xeon).", "Together these used 26 vCPU-minutes."]}}